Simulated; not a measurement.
{"series": "A free film of tetragonal (P4₂/nmc) HfO2 with (001) faces, with its lattice free, bare", "what_changes": "the thickness", "about": "These values are gathered from the members' own records, and the series may have further members that aren't given here. A pair of members is compared in the methods that have both. The methods disagree on it if two put it in opposite orders, each by more than any stated margin, and it's otherwise too close to tell if one is within that margin. Signs are counted likewise. A percentage is null where the mean size is within the margin. Agreement between methods doesn't show that they're right.", "quantities": [{"quantity": "the film's energy over the compound's usual crystal, in meV per cation", "methods_and_checks": ["Single points, in VASP unless another code is named, on r²SCAN+rVV10 structures that the learned potential PET-MAD searched, at 0 K with static nuclei. One-shot HSE06 is HSE06's energy and levels on r²SCAN+rVV10's orbitals, without self-consistency. r²SCAN+rVV10's bare surface energies, as means over Wulff shapes, against 17 measured on oxides, nearly all by calorimetry on powders: 28% off on average (our mark is 25%), and 7 are too large in size; the changes between them are 79% off (mark 50%), and 37 of 49 go the right way. This missed our marks. The measurements disagree too: monoclinic ZrO2 has 3.45 J/m² by its heat of solution (Radha et al., 2009), and 1.93 by that of adsorbing water (Drazin and Castro, 2015). r²SCAN+rVV10's shifts of the outer atoms, against 18 from diffraction on TiO2, Al2O3, MgO and ZnO: 64% off on average (our mark is 40%), and 12 are too large in size; 16 of 18 have the right sign. This missed our marks. A search with twice the effort, from another seed, found a lower form, by over 0.02 J/m², in 0 of 40 bare films that keep their phase. The largest gain was 0.00 J/m², or 0% of their mean surface energy. The records give the forms so found, but a film with no such start may have missed as much."], "members": [{"member": "2 layers", "r²SCAN+rVV10": 933.5, "r²SCAN": 753.0, "PBEsol": 704.9, "LDA": 891.6, "one-shot HSE06": 626.6, "HSE06": 625.7}, {"member": "4 layers", "note": "It has left its phase, as it was cut.", "r²SCAN+rVV10": 576.7, "r²SCAN": 479.4, "PBEsol": 448.6, "LDA": 545.0, "one-shot HSE06": 415.2, "HSE06": 414.1}, {"member": "6 layers", "note": "It has left its phase, as it was cut, and its middle fits the polar orthorhombic (Pmn2₁) crystal. The levels' k-mesh misses the film's lowest empty level, so its electron affinity and gap aren't given.", "r²SCAN+rVV10": 449.3, "r²SCAN": 394.1, "PBEsol": 370.2, "LDA": 422.5, "one-shot HSE06": 361.3, "HSE06": 360.5}, {"member": "8 layers", "note": "It has left its phase, as it was cut, and its middle fits the polar orthorhombic (Pmn2₁) crystal. The levels' k-mesh misses the film's lowest empty level, so its electron affinity and gap aren't given.", "r²SCAN+rVV10": 366.7, "r²SCAN": 329.0, "PBEsol": 308.5, "LDA": 343.9, "one-shot HSE06": 308.0, "HSE06": 307.1}], "agreement": {"margin": 8.0, "all methods": {"on_each_member's_sign": {"agree": 4, "disagree": 0}, "on_each_pair's_order": {"agree": 6, "disagree": 0}}, "r²SCAN against r²SCAN+rVV10": {"on_each_member's_sign": {"agree": 4, "disagree": 0}, "on_each_pair's_order": {"agree": 6, "disagree": 0}, "mean_difference": -92.7, "mean_absolute_difference_as_percent_of_the_mean_size": 15.9, "mean_absolute_difference_in_changes_between_members_as_percent_of_their_mean_size": 25.7}, "PBEsol against r²SCAN+rVV10": {"on_each_member's_sign": {"agree": 4, "disagree": 0}, "on_each_pair's_order": {"agree": 6, "disagree": 0}, "mean_difference": -124.0, "mean_absolute_difference_as_percent_of_the_mean_size": 21.2, "mean_absolute_difference_in_changes_between_members_as_percent_of_their_mean_size": 30.6}, "LDA against r²SCAN+rVV10": {"on_each_member's_sign": {"agree": 4, "disagree": 0}, "on_each_pair's_order": {"agree": 6, "disagree": 0}, "mean_difference": -30.8, "mean_absolute_difference_as_percent_of_the_mean_size": 5.3, "mean_absolute_difference_in_changes_between_members_as_percent_of_their_mean_size": 3.4}, "one-shot HSE06 against r²SCAN+rVV10": {"on_each_member's_sign": {"agree": 4, "disagree": 0}, "on_each_pair's_order": {"agree": 6, "disagree": 0}, "mean_difference": -154.0, "mean_absolute_difference_as_percent_of_the_mean_size": 26.4, "mean_absolute_difference_in_changes_between_members_as_percent_of_their_mean_size": 44.8}, "HSE06 against r²SCAN+rVV10": {"on_each_member's_sign": {"agree": 4, "disagree": 0}, "on_each_pair's_order": {"agree": 6, "disagree": 0}, "mean_difference": -155.0, "mean_absolute_difference_as_percent_of_the_mean_size": 26.6, "mean_absolute_difference_in_changes_between_members_as_percent_of_their_mean_size": 44.8}}}, {"quantity": "the film's gap, in eV", "methods_and_checks": ["Single points, in VASP unless another code is named, on r²SCAN+rVV10 structures that the learned potential PET-MAD searched, at 0 K with static nuclei. One-shot HSE06 is HSE06's energy and levels on r²SCAN+rVV10's orbitals, without self-consistency. The crystals' ionisation energies in HSE06, one-shot or self-consistent, against 9 from photoemission on oxides and GaN: 7% off on average (our mark is 10%), and 3 are too large in size; the changes between them are 71% off (mark 50%), and 24 of 27 go the right way. This missed our marks. A search with twice the effort, from another seed, found a lower form, by over 0.02 J/m², in 0 of 40 bare films that keep their phase. The largest gain was 0.00 J/m², or 0% of their mean surface energy. The records give the forms so found, but a film with no such start may have missed as much. One-shot gaps are wider than self-consistent ones by 10% in TiO2, 32% in CeO2, and within 5% of them in our other compounds that had both."], "members": [{"member": "2 layers", "r²SCAN+rVV10": 5.61, "one-shot HSE06": 6.91, "HSE06": 6.79}, {"member": "4 layers", "note": "It has left its phase, as it was cut.", "r²SCAN+rVV10": 5.18, "one-shot HSE06": 6.48, "HSE06": 6.36}, {"member": "6 layers", "note": "It has left its phase, as it was cut, and its middle fits the polar orthorhombic (Pmn2₁) crystal. The levels' k-mesh misses the film's lowest empty level, so its electron affinity and gap aren't given."}, {"member": "8 layers", "note": "It has left its phase, as it was cut, and its middle fits the polar orthorhombic (Pmn2₁) crystal. The levels' k-mesh misses the film's lowest empty level, so its electron affinity and gap aren't given."}], "agreement": {"margin": 0.05, "all methods": {"on_each_member's_sign": {"agree": 2, "disagree": 0}, "on_each_pair's_order": {"agree": 1, "disagree": 0}}, "one-shot HSE06 against r²SCAN+rVV10": {"on_each_member's_sign": {"agree": 2, "disagree": 0}, "on_each_pair's_order": {"agree": 1, "disagree": 0}, "mean_difference": 1.3, "mean_absolute_difference_as_percent_of_the_mean_size": 24.1, "mean_absolute_difference_in_changes_between_members_as_percent_of_their_mean_size": 0.0}, "HSE06 against r²SCAN+rVV10": {"on_each_member's_sign": {"agree": 2, "disagree": 0}, "on_each_pair's_order": {"agree": 1, "disagree": 0}, "mean_difference": 1.18, "mean_absolute_difference_as_percent_of_the_mean_size": 21.9, "mean_absolute_difference_in_changes_between_members_as_percent_of_their_mean_size": 0.0}}}, {"quantity": "the mean strain of the free lattice, in per cent", "methods_and_checks": ["Single points, in VASP unless another code is named, on r²SCAN+rVV10 structures that the learned potential PET-MAD searched, at 0 K with static nuclei. One-shot HSE06 is HSE06's energy and levels on r²SCAN+rVV10's orbitals, without self-consistency. It hasn't been checked against measurements. A search with twice the effort, from another seed, found a lower form, by over 0.02 J/m², in 0 of 40 bare films that keep their phase. The largest gain was 0.00 J/m², or 0% of their mean surface energy. The records give the forms so found, but a film with no such start may have missed as much."], "members": [{"member": "2 layers", "r²SCAN+rVV10": 0.37}, {"member": "4 layers", "note": "It has left its phase, as it was cut.", "r²SCAN+rVV10": 0.92}, {"member": "6 layers", "note": "It has left its phase, as it was cut, and its middle fits the polar orthorhombic (Pmn2₁) crystal. The levels' k-mesh misses the film's lowest empty level, so its electron affinity and gap aren't given.", "r²SCAN+rVV10": 0.5}, {"member": "8 layers", "note": "It has left its phase, as it was cut, and its middle fits the polar orthorhombic (Pmn2₁) crystal. The levels' k-mesh misses the film's lowest empty level, so its electron affinity and gap aren't given.", "r²SCAN+rVV10": 0.61}]}]}